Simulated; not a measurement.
{"formula": "SrMg3TiN4", "space_group": "I4_1/a", "property": "point defect", "of": {"defect": "La on Sr's site"}, "method": {"name": "r²SCAN supercell at one k-point, searched from several starting structures in PBEsol, corrected for its size, and set against HSE06's band edges", "program": "VASP 6.6.1, with our DFT code for the band edges and the permittivity, and pydefect 0.10.1 for the correction"}, "notes": ["Charges from +1 to −3 were calculated, in a supercell of 72 atoms whose images lie 10.8 Å apart. There, at one mean-value k-point, away from Γ, VASP relaxed 19 defect structures with PBEsol, and then, with r²SCAN, the best at each charge that the defect held. A relaxation stops, often at its first step in the second functional, once it is predicted to gain under 4 meV more in the first or 8 meV in the second, and that gain is counted. One that runs out of steps may have up to 50 meV left. The size correction (after Kumagai and Oba) uses a static permittivity of 15 to 22 by axis.", "Where La has a partly filled d or f shell, its levels are less sure, since r²SCAN misplaces such a shell.", "The remaining notes are on the crystal's structure and ground state.", "The gap in r²SCAN is typically 20 to 30% too narrow, by our tests."], "caution": "Some of these results are doubtful; see the notes after them.", "structure": {"origin_choice": 2, "cell": {"a": 11.845, "c": 13.731}, "sites": [["Sr", "16f", 0.2446, 0.0042, 0.3155], ["Mg", "16f", 0.0158, 0.4021, 0.8177], ["Mg", "16f", 0.023, 0.4083, 0.5596], ["Mg", "16f", 0.0237, 0.4078, 0.0626], ["Ti", "16f", 0.0273, 0.4205, 0.31], ["N", "16f", 0.0631, 0.0862, 0.4276], ["N", "16f", 0.0657, 0.0787, 0.1943], ["N", "16f", 0.0758, 0.0759, 0.6864], ["N", "16f", 0.0848, 0.0837, 0.9422]], "relaxed_in": "r²SCAN", "starting_structure": "a guess, made by putting other elements into another crystal's structure, and relaxing or resizing it with learned potentials"}, "values": {"host_band_gap_eV": 3.59, "stable_charges": [1, 0], "further_charges_may_be_stable": true, "transition_levels": [{"charges": "+1/0", "above_valence_band_eV": null, "below_conduction_band_eV": null}], "formation_energy_with_fermi_level_at_valence_band_top_eV": {"+1": -2.38, "0": null, "-1": 4.22, "-2": 7.8, "-3": 11.62}, "formation_energy_with_fermi_level_in_mid_gap_eV": -0.58, "growth_for_these_energies": {"favours_the_defect": "most", "chemical_potentials_from_elements_at_0_K_eV": {"La": -0.78, "Sr": -0.54}, "in_equilibrium_with": ["solid Mg₃N₂ from the Materials Project", "solid La₂Mg₁₇ from the Materials Project", "solid LaN from our own calculations", "solid MgTiN₂ from the Materials Project"]}, "unpaired_electrons": {"+1": 0, "0": 1}}, "ground_state": {"method": "r²SCAN", "program": "our DFT code", "energy_above_hull_meV_per_atom": 0, "magnetic_order": "none"}, "notes_on_the_results": {"notes": ["Aligned by the mean electrostatic potential, HSE06's valence-band top lies 0.51 eV below r²SCAN's, and its conduction-band bottom 0.03 eV above r²SCAN's, whose gap is 3.06 eV with the supercell's settings. Unless it is said below, a deep level stays put while those edges move, so its depth changes by that edge's shift.", "It isn't known whether the defect can turn negative.", "At a charge of +1, it has 8 N at 2.67 to 3.17 Å, 3 Mg at 3.29 to 3.36 Å and 3 Ti at 3.34 Å, where Sr had 8 N at 2.76 to 3.10 Å, 3 Mg at 3.34 Å and 3 Ti at 3.34 Å. At a charge of 0 the defect has the localised electron. 44% of its orbital is on one La, with 26% in all on two Ti nearby. The La's 8 bonds to N, of 2.67 to 3.17 Å, change by between −0.11 and +0.16 Å.", "The following capture's numbers are only for information, and aren't settled, since the energy of one of its two charges isn't. At a charge of 0 the defect can capture a hole from the valence-band top, which frees 2.83 eV. The atoms then move, by 1.7 amu^½ Å in mass-weighted distance, and give 0.41 eV to phonons, so the emission peaks at 2.41 eV. Of that relaxation, 0.24 eV is the correction for the cell's size, mostly for the ions' polarisation beyond it. The motion and its forces are only those within the cell. By the forces that set off that motion, the phonons' mean energy is 65 meV, and so the Huang–Rhys factor is 6.3. That makes the band 0.39 eV wide at half its height in the cold, and 0.42 eV at 300 K. The two states' parabolas cross 3.5 eV up, which is the classical barrier to capture without light. Any error in HSE06's gap passes into these energies.", "At a charge of 0 the electron settles on La, whose empty 4f levels r²SCAN puts too low, so that charge's energy and levels aren't settled.", "These numbers aren't settled, and are only for information. With the Fermi level at the valence-band top, the formation energy came out at 0.45 eV at a charge of 0. A localised carrier's energy is from an orbital of the distorted cell without it, and moves with its band edge from r²SCAN to HSE06. Counted from the valence-band top, the runs put the level (+1/0) at 2.83 eV.", "N₂ is taken as no richer than at 1000 K and 1 bar, and all else is at 0 K. With the Fermi level less than 2.38 eV above the valence-band top its energy is below zero, so it would form until it had pushed the Fermi level back.", "Only the nearest neighbours are listed, so longer bonds may be left out. HSE06 often makes so wide a gap too narrow, by a few tenths of an eV or, in the widest, by over 2 eV, so levels may lie further from one edge or both than is given, and one just inside the true gap may be missed. The edges' error also passes into the formation energies of charged states, and of those with a shallow or localised carrier."], "on_the_method": {"known_error": "Twenty donors' levels were 0.15 eV from measured ones on average, but the seven deeper than 0.1 eV were 0.4 off and the worst 1.4; formation energies were 0.5 eV off for Schottky and Frenkel pairs, nearly all in halides, and a like calculation of neutral oxygen vacancies was 0.8 eV off."}}, "run_times": {"this_property": ["Our DFT code, r²SCAN single point (72 atoms, 16 k-points): 14 s on 16 vCPUs (Intel Xeon).", "Our DFT code, HSE06 single point with band energies (72 atoms, 2×2×2 k-mesh, bands at 2 k-points): 4.5 min on 32 vCPUs (Intel Xeon).", "Our DFT code, r²SCAN single point with band energies (72 atoms, 3×3×3 k-mesh, bands at 4 k-points): 13 s on 16 vCPUs (AMD EPYC).", "Our DFT code, r²SCAN DFPT Γ-point phonons, permittivity and Born charges with their ground state (72 atoms, 16 k-points, further k-points of its own for the field's response): 10 min on 16 vCPUs (Intel Xeon).", "pydefect, finite-size charge corrections, 27 runs: 2 to 3 s each on 4 vCPUs (Intel Xeon), summing to 56 s.", "Its runs, timed or not, include those on the perfect crystal, and any on an element, but not those behind its hull of competing phases."]}}